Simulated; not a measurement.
{"formula": "Ra2SrSe3", "space_group": "P-3m1", "property": "point defect", "of": {"defect": "Se vacancy", "site": ["Se", "2d", "1/3", "2/3", 0.8514]}, "method": {"name": "DD-RSH-CAM supercell at one k-point, with the atoms held where r²SCAN+rVV10 left them after a search in PBEsol, and corrected for its size", "program": "VASP 6.6.1, with our DFT code for the band gap and the permittivities, and pydefect 0.10.1 for the correction", "known_error": "Seven anion vacancies' levels were 0.2 eV from measured ones on average."}, "notes": ["Charges from +2 to 0 were calculated, in a supercell of 54 atoms whose images lie 14.0 Å apart. There, at one mean-value k-point, away from Γ, VASP relaxed seven defect structures with PBEsol, and then, with r²SCAN+rVV10, the best at each charge that the defect held. A relaxation stops, often at its first step in the second functional, once it is predicted to gain under 4 meV more in the first or 8 meV in the second, and that gain is counted. One that runs out of steps may have up to 50 meV left. The size correction (after Kumagai and Oba) uses a static permittivity of 11.4 to 11.6 by axis. Of two sites it is on the one that is lowest at a charge of +2, by 0.03 eV in PBEsol. Its other charges were started only there, and on another site its levels may differ.", "The remaining notes are on the crystal's structure and ground state.", "Nearly all the compounds of Ra from which the hull is built are copies of like elements' compounds, so a missing competing phase is likelier than usual.", "The gap in r²SCAN+rVV10 is typically 20 to 30% too narrow, by our tests.", "With spin–orbit coupling a gap in r²SCAN+rVV10 is usually too narrow, so it needn't be nearer the real one than the gap without."], "caution": "Some of these results are doubtful; see the notes after them.", "structure": {"cell": {"a": 4.67, "c": 11.512}, "sites": [["Ra", "2d", "1/3", "2/3", 0.3243], ["Sr", "1a", 0, 0, 0], ["Se", "1b", 0, 0, 0.5], ["Se", "2d", "1/3", "2/3", 0.8514]], "relaxed_in": "r²SCAN+rVV10", "starting_structure": "a guess, made by putting other elements into another crystal's structure, with its cell estimated from like compounds, by learned potentials and a fit to DFT's volumes"}, "values": {"host_band_gap_eV": 3.6, "stable_charges": [2, 1, 0], "further_charges_may_be_stable": true, "transition_levels": [{"charges": "+2/+1", "above_valence_band_eV": 2.13, "below_conduction_band_eV": 1.48}, {"charges": "+1/0", "above_valence_band_eV": 3.14, "below_conduction_band_eV": 0.46}]}, "ground_state": {"method": "r²SCAN+rVV10", "program": "our DFT code", "energy_above_hull_meV_per_atom": 22, "magnetic_order": "none"}, "notes_on_the_results": {"notes": ["VASP then ran DD-RSH-CAM on three of the defect's structures and on the perfect cell, with the atoms held. Those are the states that were stable in r²SCAN or might become so, and the hybrid hasn't tested any other charge. The valence-band top is the perfect cell's highest level, moved by r²SCAN's step from its k-point to the true top, and the gap of 3.6 eV is DD-RSH-CAM's by our DFT code. These values leave out spin–orbit coupling, which narrows the ground state's gap by 0.14 eV. DD-RSH-CAM's share of exact exchange falls from 100% at short range to 21% at long range, which is the inverse of the crystal's electronic permittivity, and is half way between at 0.4 Å.", "As the Fermi level rises through the gap, the defect's charge goes from +2 to +1, then 0. (+2/+1) lies 2.13 eV above the valence-band top and 1.48 eV below the conduction-band bottom. (+1/0) lies 3.14 eV above the valence-band top and 0.46 eV below the conduction-band bottom. No negative state was found to be stable in the gap.", "Counting from the valence-band top, the study from r²SCAN+rVV10's energies, in HSE06's gap of 3.0 eV, has (+2/+1) at 1.55 eV; (+1/0) at 2.69 eV. That puts (+2/+1) 1.41 eV and (+1/0) 0.27 eV below HSE06's conduction-band bottom.", "At a charge of +2, its 3 nearest Sr (at first 3.19 Å away) move about 0.3 Å outwards, and its 3 nearest Ra (at first 3.37 Å away) move about 0.2 Å outwards. At a charge of +1, with one unpaired electron and 64% of the atoms' spin on three Ra and three Sr, its 3 nearest Sr (at first 3.19 Å away) move about 0.15 Å outwards, and its 3 nearest Ra (at first 3.37 Å away) move about 0.05 Å outwards. At a charge of 0, its 3 nearest Sr (at first 3.19 Å away) move by under 0.05 Å on average, and its 3 nearest Ra (at first 3.37 Å away) move about 0.05 Å inwards.", "No run was made at a negative charge, since the search stops where PBEsol shows no level of the defect's own for more electrons, so such a state isn't ruled out."]}, "run_times": {"this_property": ["Our DFT code, r²SCAN DFPT permittivity and Born charges with their ground state (6 atoms, 72 k-points, 72-point k-mesh for the field's response in a reduced basis, 400-point k-mesh for the sum of the electric susceptibility): 7.7 min on 4 vCPUs (Intel Xeon).", "Our DFT code, RPA@r²SCAN dielectric matrix at one q-point with its ground state (6 atoms, 4 k-points, 907 empty bands, 150 eV screening cutoff): 15 s on 16 vCPUs (Intel Xeon).", "Our DFT code, DD-RSH-CAM single point (6 atoms, 50 k-points): 60 s on 16 vCPUs (Intel Xeon).", "Our DFT code, DD-RSH-CAM's screened stand-in single point with band energies (6 atoms, 50 k-points, bands at 1 k-point): 1.7 min on 16 vCPUs (AMD EPYC).", "Our DFT code, r²SCAN single point, 2 runs (6 atoms): 9 s (50 k-points) and 15 s (243 k-points) on 4 vCPUs (Intel Xeon).", "Our DFT code, r²SCAN single point with band energies, 3 runs (6 atoms): from 8 s (72 k-points, bands at 4 k-points) to 17 s (50 k-points, bands at 52 k-points) on 4 vCPUs (Intel Xeon), summing to 38 s.", "Our DFT code, HSE06 single point with band energies (6 atoms, 50 k-points, bands at 1 k-point): 1.7 min on 16 vCPUs (Intel Xeon).", "Our DFT code, r²SCAN DFPT Γ-point phonons, permittivity and Born charges with their ground state (6 atoms, 72 k-points, 72-point k-mesh for the field's response in a reduced basis, 400-point k-mesh for the sum of the electric susceptibility): 3.1 min on 16 vCPUs (Intel Xeon).", "pydefect, finite-size charge corrections, 9 runs: 2 to 3 s each on 4 vCPUs, summing to 20 s.", "Its runs, timed or not, include those on the perfect crystal, and the semilocal search for the defect's structures."]}}